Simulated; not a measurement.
{"formula": "Al7BN8", "space_group": "Cm", "property": "point defect", "of": {"defect": "Hf on Al's site", "site": ["Al", "4b", 0.3422, 0.2446, 0.1726]}, "method": {"name": "r²SCAN supercell at one k-point, searched from several starting structures in PBEsol, relaxed in VASP, given its energies by single points in our DFT code, corrected for its size, and set against HSE06's band edges, with VASP's changes of energy in a larger supercell of 240 atoms", "program": "VASP 6.6.1 for the supercells' structures, with our DFT code for their energies, our DFT code for the band edges and the permittivity, and pydefect 0.10.1 for the correction", "known_error": "Twenty donors' levels were 0.15 eV from measured ones on average, but the seven deeper than 0.1 eV were 0.4 off and the worst 1.4; formation energies were 0.5 eV off for Schottky and Frenkel pairs, nearly all in halides, and a like calculation of neutral oxygen vacancies was 0.8 eV off; those tests had no larger supercell. All those tests but the oxygen vacancies' had VASP's energies for the supercells, and not our DFT code's. The cells weren't relaxed again in our DFT code, which would usually change the energies only slightly. A capture's relaxation and emission peak are more sensitive to that."}, "notes": ["Where Hf has a partly filled d or f shell, its levels are less sure, since r²SCAN misplaces such a shell.", "Each charge's spin was chosen at a k-point that splits degenerate levels, and in PBEsol unless another came close there, so a higher one may be the true one. Only the nearest neighbours are listed, so longer bonds may be left out. An element's sites are numbered in the order in which the structure lists them. HSE06 often makes so wide a gap too narrow, by a few tenths of an eV or, in the widest, by over 2 eV, so levels may lie further from one edge or both than is given, and one just inside the true gap may be missed. The edges' error also passes into the formation energies of charged states, and of those with a shallow or localised carrier.", "Spin–orbit coupling is left out, though it is strong in the 5d shell of Hf, so any level or spin that involves that shell is less sure.", "The remaining notes are on the crystal's structure and ground state.", "The gap in r²SCAN is typically 20 to 30% too narrow, by our tests."], "caution": "Some of these results are doubtful; see the notes after them.", "structure": {"cell": {"a": 9.765, "b": 6.091, "c": 7.182, "beta": 132.7}, "sites": [["Al", "2a", 0, 0, 0], ["Al", "2a", 0.0951, 0, 0.6771], ["Al", "2a", 0.5158, 0, 0.004], ["Al", "4b", 0.2637, 0.2519, 0.5113], ["Al", "4b", 0.3422, 0.2446, 0.1726], ["B", "2a", 0.5887, 0, 0.6741], ["N", "2a", 0.3235, 0, 0.0039], ["N", "2a", 0.4203, 0, 0.6709], ["N", "2a", 0.7938, 0, 0.9766], ["N", "2a", 0.9055, 0, 0.6749], ["N", "4b", 0.0727, 0.2707, 0.5221], ["N", "4b", 0.1504, 0.2458, 0.1743]], "relaxed_in": "r²SCAN", "starting_structure": "an ordered model of a disordered alloy, made by putting other elements into a structure from the Materials Project or the Crystallography Open Database and relaxing it with the learned potential PET-OMat"}, "values": {"host_band_gap_eV": 5.09, "stable_charges": [1, 0, -1], "transition_levels": [{"charges": "+1/0", "above_valence_band_eV": 3.86, "below_conduction_band_eV": 1.23}, {"charges": "0/-1", "above_valence_band_eV": 4.27, "below_conduction_band_eV": 0.81}], "formation_energy_with_fermi_level_at_valence_band_top_eV": {"+1": -1.52, "0": 2.33, "-1": 6.61, "-2": 11.91, "-3": 16.95}, "formation_energy_with_fermi_level_in_mid_gap_eV": 1.02, "growth_for_these_energies": {"favours_the_defect": "most", "chemical_potentials_from_elements_at_0_K_eV": {"Hf": -2.08, "Al": -1.51}, "in_equilibrium_with": ["the phases into which the crystal would decompose, in its place", "solid AlN from the Materials Project", "solid HfN from OQMD"]}, "unpaired_electrons": {"+1": 0, "0": 1, "-1": 0}, "capture_of_a_carrier": {"charge_before": 0, "captures": "hole", "zero_phonon_line_eV": 3.86, "relaxation_energy_eV": null, "mean_phonon_energy_meV": null, "huang_rhys_factor": null, "classical_barrier_to_nonradiative_capture_eV": null, "emission_peak_if_radiative_eV": null, "emission_width_at_300_K_eV": null}}, "ground_state": {"method": "r²SCAN", "program": "our DFT code", "energy_above_hull_meV_per_atom": 136, "magnetic_order": "none"}, "notes_on_the_results": {"notes": ["Charges from +1 to −3 were calculated, in a supercell of 96 atoms whose images lie 9.8 Å apart. There, at one mean-value k-point, away from Γ, VASP relaxed 78 defect structures with PBEsol, and then, with r²SCAN, the best at each charge that the defect held. A relaxation stops, often at its first step in the second functional, once it is predicted to gain under 4 meV more in the first or 8 meV in the second, and that gain is counted. One that runs out of steps may have up to 50 meV left. The size correction (after Kumagai and Oba) uses a static permittivity of 8.9 to 9.6 by axis. Each of three sites of Al had its own search through the charges. The numbers here are for the site Al5, on which the defect costs least in r²SCAN, to within 0.05 eV, at a charge of 0. Of the five sites that Al has, only three were calculated.", "Aligned by the mean electrostatic potential, HSE06's valence-band top lies 0.67 eV below r²SCAN's, and its conduction-band bottom 0.06 eV above r²SCAN's, whose gap is 4.35 eV with the supercell's settings. Unless it is said below, a deep level stays put while those edges move, so its depth changes by that edge's shift.", "The formation energies and levels are from single points in our DFT code with r²SCAN, at the same k-point, on the structures that VASP relaxed: the perfect cell's and the defect's at charges of +1, 0, −1, −2 and −3. The elements' energies are our DFT code's too, as the chemical potentials are. The structures, the spins, the orbitals that decide which states count, the changes in the larger supercell and the relaxation that follows a capture are VASP's. So are r²SCAN's own gap and band edges above. Any other structure's energy is VASP's, plus the two codes' difference at the nearest of those charges.", "With r²SCAN, VASP also relaxed the states that are stable or nearly so in a larger supercell, of 240 atoms whose images lie 14.4 Å apart, and corrected them likewise. That changed their energies by −0.04 eV at +1, −0.03 eV at 0, +0.01 eV at −1, +0.10 eV at −2 and +0.17 eV at −3. The results include those changes, while the structures, the relaxation that follows a capture and any other state's energy are the first cell's. Counting from the valence-band top, the first cell alone gave (+1/0) at 3.85 eV; (0/−1) at 4.23 eV.", "At a charge of +1, it has 4 N at 1.98 to 2.04 Å, where Al had 4 N at 1.85 to 1.93 Å. At a charge of 0, with one unpaired electron and 44% of the atoms' spin on one Hf, it has 4 N at 2.05 to 2.09 Å, where Al had 4 N at 1.85 to 1.93 Å. At a charge of −1, it has 4 N at 2.05 to 2.11 Å, where Al had 4 N at 1.85 to 1.93 Å.", "These energies put the crystal 136 meV per atom above its competing phases of other formulas, so it is taken as level with them, which narrows the chemical potentials' range or fixes them.", "At a charge of 0 the defect can capture a hole from the valence-band top, which frees 3.86 eV. The energy that the atoms then give to phonons is too sensitive to the small forces that were left on the initial structure, so it isn't given, and nor is what follows from it. Any error in HSE06's gap passes into these energies. Transitions within Hf's own d or f shells weren't calculated.", "The levels on the other sites are only for information, and are from r²SCAN's energies in the first supercell, counted from HSE06's valence-band top. On Al3 it costs 0.23 eV more in mid-gap, and has (+1/−1) unsettled at 4.48 eV. On Al4 it costs 0.23 eV more in mid-gap, and has (+1/0) at 4.00 eV; (0/−1) at 4.37 eV. So a lower state on another site may have been missed.", "N₂ is taken as no richer than at 1000 K and 1 bar, and all else is at 0 K. With the Fermi level less than 1.52 eV above the valence-band top its energy is below zero, so it would form until it had pushed the Fermi level back. No growth is in equilibrium with so unstable a crystal. Its own atoms' chemical potentials are on average 0.14 eV higher than those that are used, and one element's may be many times that, which would shift the formation energies, but not the levels.", "The functionals r²SCAN, HSE06 and DD-RSH-CAM agree that this defect can turn positive (a donor level) or negative (an acceptor level), but not on its charges: in r²SCAN it is stable at a charge of +1, 0 and −1; in HSE06 and DD-RSH-CAM at +1, 0, −1 and −3. A level counts here however deep it is, and needn't dope the crystal. Of the levels that can be compared, (0/−1) differs most: r²SCAN, HSE06 and DD-RSH-CAM put it 84%, 81% and 80% of the way up their gaps, and differ by 4% of the gap. These results aren't independent: each hybrid starts from r²SCAN's structures and spins and tries no other charge, and r²SCAN takes HSE06's band edges. The programs differ too, since r²SCAN's energies are our DFT code's and a hybrid's are VASP's, which can account for part of any disagreement. In r²SCAN, the two programs put this defect's levels up to 0.01 eV apart, or 0.1% of the gap."]}, "run_times": {"this_property": ["Our DFT code, r²SCAN single point, 7 runs: from 10 s (16 atoms, 4×4×4 k-mesh) to 43 s (96 atoms, 1 k-point, spin-polarised, charged cell) on 4 vCPUs, summing to 3.0 min.", "Our DFT code, HSE06 single point (16 atoms, 32 k-points): 18 s on 16 vCPUs (AMD EPYC).", "Our DFT code, r²SCAN single point with band energies (16 atoms, 108 k-points, bands at 4 k-points): 11 s on 4 vCPUs (AMD EPYC).", "Our DFT code, r²SCAN DFPT Γ-point phonons, permittivity and Born charges with their ground state (16 atoms, 4×4×4 k-mesh, further k-points of its own for the field's response): 24 s on 16 vCPUs (AMD EPYC).", "pydefect, finite-size charge corrections, 93 runs: 2 to 5 s each on 4 vCPUs, summing to 4.6 min.", "Its runs, timed or not, include those on the perfect crystal, and any on an element, but not those behind its hull of competing phases."]}}